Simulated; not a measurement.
{"formula": "Cu2RuO5", "space_group": "P4mm", "property": "dielectric response", "method": {"name": "r²SCAN+rVV10 finite displacements for the vibrations and the Born charges, by forces and Berry phases, and HSE06 perturbation theory for the electronic permittivity, at 0 K, in its magnetic order and averaged over that order's domains", "program": "dft", "known_error": "In our tests of this method on magnetic insulators in which HSE06 gave a value, most of them with a U, the electronic permittivity was typically 5% from the measured one (12 crystals, whose mean errors reached 10%), and the static one typically 7% (15, many measured at room temperature, whose mean errors reached 21%), but no tested crystal was made of layers or chains."}, "notes": ["Perturbation theory here doesn't take r²SCAN with spin, so the electronic permittivity is HSE06's, on the same structure.", "The indices and the reflectance, at normal incidence, hold well below the gap and above the vibrations, and the polarisability is by Clausius and Mossotti's relation. A single permittivity is a mean over directions, and the single index and the reflectance follow from the mean electronic permittivity. The principal indices are listed lowest first, and the birefringence is their spread.", "Tensors have x along a and y in the plane of a and b, and a Born tensor is that of the atom at its site's listed position, with a row for each direction of the field. An element's sites are numbered in the structure's order.", "The listed frequencies are harmonic, at Γ and transverse, with each degenerate set given once. Stability away from Γ wasn't calculated.", "The static permittivity is for a cell that keeps its shape, so it leaves out any part from a piezoelectric strain.", "The remaining notes are on the crystal's structure and ground state.", "r²SCAN binds monovalent Cu in oxides too weakly against divalent Cu and the metal, by about 0.1 eV for each Cu atom in our test against measurement. So it makes Cu₂O unstable against CuO and Cu, though the real one is stable.", "Without a U, the gap in r²SCAN+rVV10 of a compound with moments on an open d shell can be several times too narrow.", "r²SCAN+rVV10 can choose the wrong magnetic order, or give one to a crystal that really has none."], "caution": "Some of these results are doubtful; see the notes after them.", "structure": {"cell": {"a": 5.375, "c": 4.867}, "sites": [["Cu", "2c", 0.5, 0, 0], ["Ru", "1a", 0, 0, 0.1896], ["O", "1a", 0, 0, 0.5296], ["O", "4d", 0.2285, 0.2285, 0.0364]], "relaxed_in": "r²SCAN+rVV10", "starting_structure": "a calculated one from the Alexandria database"}, "values": {"static_permittivity": 4.57, "electronic_permittivity": 3.26, "ionic_permittivity": 1.31, "refractive_index": 1.81, "principal_refractive_indices": [1.581, 1.908, 1.908], "birefringence": 0.327, "reflectance_below_the_gap": 0.082, "electronic_polarisability_Å3_per_formula_unit": 14.4, "static_permittivity_tensor": [[5.36, 0, 0], [0, 5.36, 0], [0, 0, 2.98]], "electronic_permittivity_tensor": [[3.64, 0, 0], [0, 3.64, 0], [0, 0, 2.5]], "born_charges_e": [{"site": "Cu", "mean": 2.02, "tensor": [[4.04, 0, 0], [0, 1.34, 0], [0, 0, 0.67]]}, {"site": "Ru", "mean": 3.01, "tensor": [[2.92, 0, 0], [0, 2.92, 0], [0, 0, 3.18]]}, {"site": "O1", "mean": -0.76, "tensor": [[-0.05, 0, 0], [0, -0.05, 0], [0, 0, -2.18]]}, {"site": "O2", "mean": -1.57, "tensor": [[-2.06, 0.11, 0.52], [0.11, -2.06, 0.52], [0.19, 0.19, -0.58]]}], "infrared_active_frequencies_cm-1": [112, 166, 243, 278, 345, 355, 618, 666, 707, 1003], "permittivity_that_each_adds": [0.0, 0.05, 0.0, 0.01, 0.35, 0.05, 0.65, 0.14, 0.02, 0.04], "other_optical_frequencies_cm-1": [148, 196, 442, 561, 644], "highest_polar_longitudinal_frequency_cm-1": 1030}, "ground_state": {"method": "r²SCAN+rVV10", "program": "dft", "energy_above_hull_meV_per_atom": 179, "magnetic_order": "antiferromagnetic"}, "notes_on_the_results": {"notes": ["Of the 1.31 that the ions add to the mean permittivity, 0.65 comes from the vibration at 618 cm⁻¹ (kinetic energy 83% O), 0.35 from that at 345 cm⁻¹ (59% Cu, 21% Ru and 21% O) and 0.14 from that at 666 cm⁻¹ (81% O and 18% Ru). The polar vibrations' mean frequency, weighted by what each adds and taken over inverse squares, is 479 cm⁻¹. That leaves out those under 345 cm⁻¹, which together add only 0.06.", "The lowest optical vibration's kinetic energy is 80% O and 13% Cu, and the highest one's 86% O and 14% Ru.", "The stiffness against its softest strain is too small, or too uncertain, to tell whether the structure is mechanically stable.", "Where the gap without exact exchange is narrow or closed, as it is here, HSE06's electronic permittivity can be far off.", "Whether it has a gap depends on its magnetic state, since it is a metal in at least one other that was tried.", "For comparison, the crystal was relaxed again and calculated wholly in PBEsol, with a U of 7 eV on Cu, without dispersion forces. Its volume there is 12.4% larger. That gives a mean electronic permittivity of 4.37 and a static one of 5.57, with the lowest vibration at 88 cm⁻¹. That relaxation, and any run in PBEsol with phonons or Berry phases, count in this record's times, but not in its values.", "The remaining notes are on the crystal's structure and ground state.", "The crystal's relaxation began in space group Cm with 8 atoms in the primitive cell, and ended within 0.03 Å of the higher symmetry of space group P4mm."]}, "run_times": {"this_property": ["r²SCAN+rVV10 finite-difference Γ-point phonons with their ground state (8 atoms, 160 k-points, spin-polarised): 51 min on 16 vCPUs (AMD EPYC).", "r²SCAN+rVV10 single point with Berry-phase polarisation, 49 runs (8 atoms, 392 k-points, spin-polarised): 65 s to 1.9 min each on 16 vCPUs (AMD EPYC), summing to 73 min.", "HSE06 single point (8 atoms, 48 k-points, spin-polarised): 44 s on 16 vCPUs (AMD EPYC).", "HSE06 DFPT permittivity and Born charges with their ground state (8 atoms, 48 k-points, spin-polarised): 16 min on 16 vCPUs (AMD EPYC).", "PBEsol+U single point, 4 runs (8 atoms, spin-polarised): from 11 s (36 k-points, light settings) to 21 s (72 k-points) on 4 vCPUs (AMD EPYC), summing to 63 s.", "PBEsol+U single point (8 atoms, 256 k-points, spin-polarised): 18 s on 16 vCPUs (AMD EPYC).", "PBEsol+U search for the lowest filling of the orbitals, 2 runs (8 atoms, 16 k-points, spin-polarised, light settings): 8 to 11 s each on 4 vCPUs (AMD EPYC).", "PBEsol+U relaxation, 3 runs (8 atoms, spin-polarised): from 16 s (108 k-points, 2 steps) to 27 s (128 k-points, 9 steps) on 16 vCPUs (AMD EPYC), summing to 64 s.", "PBEsol+U single point with band energies, 2 runs (8 atoms, 250 k-points, spin-polarised): 23 s (bands at 24 k-points) and 69 s (bands at 393 k-points) on 16 vCPUs (AMD EPYC).", "PBEsol+U DFPT Γ-point phonons, permittivity and Born charges with their ground state (8 atoms, 250 k-points, 360-point k-mesh for the field's response in a reduced basis, 896-point k-mesh for the sum of the electric susceptibility, spin-polarised): 27 min on 16 vCPUs (AMD EPYC).", "Together these used 45 vCPU-hours."]}}